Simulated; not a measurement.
{"material": "amorphous Sm₀.₉Sr₀.₁O₀.₈₈N₀.₃₈ on GaN", "family": "amorphous insulators on GaN and silicon carbide", "design": {"channel": "GaN", "host": "Sm", "guest": "Sr", "share": 0.1, "nitrogen": 0.3}, "what": "one periodic stack of partly crystallised Sm₀.₉Sr₀.₁O₀.₈₈N₀.₃₈ and GaN(0001), with two interfaces", "formula": "Ga120Sm42Sr5H18N140O47", "method": "Quenched from the melt with the learned potential PET-MAD, and partly relaxed in r²SCAN (our DFT code) with the channel's inner planes held. The barriers use this stack's line-up, HSE06 edges for the channel, and dielectric-dependent PBE0 edges for the vibrating glass. The channel is two mirrored halves, whose backs are capped with hydrogen and face each other across a gap.", "check_against_measurements": {"summary": "Barriers for holes were compared with 18 photoemission values from three groups, mostly of simple oxides on GaN. A change of insulator within one group's values was 0.63 eV off, against 1.03 eV for predicting no change, but among the metal oxides alone it was hardly better than predicting no change. Barriers for electrons failed the same check (1.6 eV off, no better than no change), and oxynitrides, the interface's own dipole and the other properties are unchecked.", "properties": {"barrier for holes": {"bar": "missed, with an error in a change of 0.63 eV, where 0.5 was allowed and predicting no change gives 1.03", "least_change_taken_as_resolved": "0.65 eV"}}, "failed": {"barrier for electrons": "an error in a change of 1.63 eV, against a bar of 0.50 and 1.60 for predicting no change"}}, "known_limit": "Against 12 measured cases on GaN and SiC, ten of this method's conduction edges were within about 0.8 eV, as often high as low. MgO's was about 3 eV too low, and that of an oxide of Al and Ti 1.5 eV too high. So a change in the barrier for electrons between insulators was no better than predicting none. Where our DFT code holds a lanthanide's 4f shell in the core, it uses pslibrary's PAW files with an added f projector. That projector was set by agreement with VASP, so a repeat in VASP isn't wholly independent.", "caveats": ["The learned potential treated Sm as Y. DFT has Sm with its 4f shell in the core, so the edges leave out any 4f levels.", "By our own rule, a cell is partly crystallised if its cations' strongest Bragg peak is over half a perfect crystal's. Glassy ones have 0.15 to 0.4 of it, and some lie between.", "The hybrid's gaps of these glasses can miss those of real films by about 2 eV either way. Silica's is 9.9 eV against a measured 8.9 (Afanas'ev and Stesmans, 2000), and MgO's barriers on GaN are 2.3 eV for holes and 0.1 for electrons, against a measured 1.2 and 2.8 (Supardan and colleagues, 2019)."], "caution": "Some of these results are doubtful; see the notes after them.", "quench_ps": 13.8, "partly_crystallised": true, "strongest_bragg_peak_of_the_cations": 0.612, "barriers_ev": {"electrons": 0.645, "holes": -0.66}, "r2scan_gap_at_one_k_point_ev": 0.802, "largest_force_left_ev_angstrom": 0.304, "structure_from_learned_potential": {"lattice_angstrom": [[9.567, 5.524, 0.0], [-9.567, 5.524, 0.0], [0.0, 0.0, 48.502]], "sites_fractional": [["Ga", 0.9991, 0.4881, 0.5802], ["Ga", 0.1687, 0.8326, 0.5709], ["Ga", 0.0048, 0.0074, 0.578], ["Ga", 0.163, 0.3265, 0.5784], ["Ga", 0.3392, 0.677, 0.5807], ["Ga", 0.3445, 0.162, 0.5798], ["Ga", 0.4909, 0.5, 0.5765], ["Ga", 0.6758, 0.8263, 0.5793], ["Ga", 0.5292, 0.0097, 0.5799], ["Ga", 0.6721, 0.3433, 0.5765], ["Ga", 0.8391, 0.6643, 0.5797], ["Ga", 0.8128, 0.1547, 0.579], ["N", 0.1655, 0.6623, 0.5665], ["N", 0.3452, 0.9954, 0.5666], ["N", 0.1779, 0.1664, 0.5656], ["N", 0.3224, 0.5027, 0.5648], ["N", 0.5095, 0.8343, 0.5665], ["N", 0.4979, 0.3338, 0.5654], ["N", 0.6702, 0.6595, 0.5651], ["N", 0.8341, 0.9983, 0.5653], ["N", 0.6662, 0.1769, 0.562], ["N", 0.8443, 0.5047, 0.5647], ["N", 0.0026, 0.837, 0.5654], ["N", 0.9916, 0.3195, 0.566], ["Ga", 0.1664, 0.6631, 0.5248], ["Ga", 0.3374, 0.0021, 0.5246], ["Ga", 0.1686, 0.1672, 0.5251], ["Ga", 0.3313, 0.5003, 0.5249], ["Ga", 0.5012, 0.8332, 0.5255], ["Ga", 0.4997, 0.3333, 0.5249], ["Ga", 0.6674, 0.666, 0.525], ["Ga", 0.833, 0.0001, 0.5251], ["Ga", 0.6671, 0.168, 0.5234], ["Ga", 0.8351, 0.5008, 0.5249], ["Ga", 0.9978, 0.8334, 0.5242], ["Ga", 0.9982, 0.331, 0.5255], ["N", 0.0, 0.5, 0.5117], ["N", 0.1667, 0.8333, 0.5117], ["N", 0.0, 0.0, 0.5117], ["N", 0.1667, 0.3333, 0.5117], ["N", 0.3333, 0.6667, 0.5117], ["N", 0.3333, 0.1667, 0.5117], ["N", 0.5, 0.5, 0.5117], ["N", 0.6667, 0.8333, 0.5117], ["N", 0.5, 0.0, 0.5117], ["N", 0.6667, 0.3333, 0.5117], ["N", 0.8333, 0.6667, 0.5117], ["N", 0.8333, 0.1667, 0.5117], ["Ga", 0.0, 0.5, 0.4714], ["Ga", 0.1667, 0.8333, 0.4714], ["Ga", 0.0, 0.0, 0.4714], ["Ga", 0.1667, 0.3333, 0.4714], ["Ga", 0.3333, 0.6667, 0.4714], ["Ga", 0.3333, 0.1667, 0.4714], ["Ga", 0.5, 0.5, 0.4714], ["Ga", 0.6667, 0.8333, 0.4714], ["Ga", 0.5, 0.0, 0.4714], ["Ga", 0.6667, 0.3333, 0.4714], ["Ga", 0.8333, 0.6667, 0.4714], ["Ga", 0.8333, 0.1667, 0.4714], ["N", 0.1667, 0.6667, 0.4582], ["N", 0.3333, 1.0, 0.4582], ["N", 0.1667, 0.1667, 0.4582], ["N", 0.3333, 0.5, 0.4582], ["N", 0.5, 0.8333, 0.4582], ["N", 0.5, 0.3333, 0.4582], ["N", 0.6667, 0.6667, 0.4582], ["N", 0.8333, 1.0, 0.4582], ["N", 0.6667, 0.1667, 0.4582], ["N", 0.8333, 0.5, 0.4582], ["N", 0.0, 0.8333, 0.4582], ["N", 1.0, 0.3333, 0.4582], ["Ga", 0.1667, 0.6667, 0.4178], ["Ga", 0.3333, 1.0, 0.4178], ["Ga", 0.1667, 0.1667, 0.4178], ["Ga", 0.3333, 0.5, 0.4178], ["Ga", 0.5, 0.8333, 0.4178], ["Ga", 0.5, 0.3333, 0.4178], ["Ga", 0.6667, 0.6667, 0.4178], ["Ga", 0.8333, 1.0, 0.4178], ["Ga", 0.6667, 0.1667, 0.4178], ["Ga", 0.8333, 0.5, 0.4178], ["Ga", 0.0, 0.8333, 0.4178], ["Ga", 1.0, 0.3333, 0.4178], ["N", 0.0, 0.5, 0.4046], ["N", 0.1667, 0.8333, 0.4046], ["N", 0.0, 0.0, 0.4046], ["N", 0.1667, 0.3333, 0.4046], ["N", 0.3333, 0.6667, 0.4046], ["N", 0.3333, 0.1667, 0.4046], ["N", 0.5, 0.5, 0.4046], ["N", 0.6667, 0.8333, 0.4046], ["N", 0.5, 0.0, 0.4046], ["N", 0.6667, 0.3333, 0.4046], ["N", 0.8333, 0.6667, 0.4046], ["N", 0.8333, 0.1667, 0.4046], ["Ga", 0.0, 0.5, 0.3643], ["Ga", 0.1667, 0.8333, 0.3643], ["Ga", 0.0, 0.0, 0.3643], ["Ga", 0.1667, 0.3333, 0.3643], ["Ga", 0.3333, 0.6667, 0.3643], ["Ga", 0.3333, 0.1667, 0.3643], ["Ga", 0.5, 0.5, 0.3643], ["Ga", 0.6667, 0.8333, 0.3643], ["Ga", 0.5, 0.0, 0.3643], ["Ga", 0.6667, 0.3333, 0.3643], ["Ga", 0.8333, 0.6667, 0.3643], ["Ga", 0.8333, 0.1667, 0.3643], ["N", 0.1667, 0.6667, 0.3511], ["N", 0.3333, 1.0, 0.3511], ["N", 0.1667, 0.1667, 0.3511], ["N", 0.3333, 0.5, 0.3511], ["N", 0.5, 0.8333, 0.3511], ["N", 0.5, 0.3333, 0.3511], ["N", 0.6667, 0.6667, 0.3511], ["N", 0.8333, 1.0, 0.3511], ["N", 0.6667, 0.1667, 0.3511], ["N", 0.8333, 0.5, 0.3511], ["N", 0.0, 0.8333, 0.3511], ["N", 1.0, 0.3333, 0.3511], ["H", 0.3333, 1.0, 0.3301], ["H", 0.1667, 0.1667, 0.3301], ["H", 0.3333, 0.5, 0.3301], ["H", 0.5, 0.8333, 0.3301], ["H", 0.6667, 0.6667, 0.3301], ["H", 0.6667, 0.1667, 0.3301], ["H", 0.8333, 0.5, 0.3301], ["H", 0.0, 0.8333, 0.3301], ["H", 1.0, 0.3333, 0.3301], ["Ga", 0.9976, 0.5009, 0.9993], ["Ga", 0.1628, 0.8288, 0.0091], ["Ga", 0.0131, 0.0049, 0.9973], ["Ga", 0.1669, 0.3336, 0.006], ["Ga", 0.3401, 0.6743, 0.9969], ["Ga", 0.3421, 0.1602, 0.9962], ["Ga", 0.4822, 0.4781, 0.9959], ["Ga", 0.6688, 0.8525, 0.9984], ["Ga", 0.4861, 0.0086, 0.999], ["Ga", 0.6722, 0.3359, 0.0001], ["Ga", 0.8213, 0.6768, 0.9991], ["Ga", 0.8146, 0.1359, 0.9995], ["N", 0.1676, 0.6622, 0.0132], ["N", 0.3234, 0.9977, 0.0168], ["N", 0.1775, 0.1705, 0.0125], ["N", 0.3315, 0.5036, 0.013], ["N", 0.4987, 0.8444, 0.0125], ["N", 0.5017, 0.3275, 0.0127], ["N", 0.6481, 0.6651, 0.0106], ["N", 0.8456, 0.9942, 0.0152], ["N", 0.6646, 0.1654, 0.0129], ["N", 0.8341, 0.5097, 0.0121], ["N", 0.9959, 0.8319, 0.0132], ["N", 0.9897, 0.3237, 0.0102], ["Ga", 0.1677, 0.6642, 0.0542], ["Ga", 0.3347, 0.002, 0.0557], ["Ga", 0.1683, 0.1647, 0.0534], ["Ga", 0.3359, 0.5025, 0.0536], ["Ga", 0.5003, 0.8352, 0.0528], ["Ga", 0.4997, 0.3325, 0.0528], ["Ga", 0.6627, 0.6664, 0.052], ["Ga", 0.8348, 0.9988, 0.0542], ["Ga", 0.666, 0.1664, 0.0533], ["Ga", 0.8328, 0.5017, 0.053], ["Ga", 0.9969, 0.8334, 0.0542], ["Ga", 0.9968, 0.3314, 0.0534], ["N", 0.0, 0.5, 0.0667], ["N", 0.1667, 0.8333, 0.0667], ["N", 0.0, 0.0, 0.0667], ["N", 0.1667, 0.3333, 0.0667], ["N", 0.3333, 0.6667, 0.0667], ["N", 0.3333, 0.1667, 0.0667], ["N", 0.5, 0.5, 0.0667], ["N", 0.6667, 0.8333, 0.0667], ["N", 0.5, 0.0, 0.0667], ["N", 0.6667, 0.3333, 0.0667], ["N", 0.8333, 0.6667, 0.0667], ["N", 0.8333, 0.1667, 0.0667], ["Ga", 0.0, 0.5, 0.1071], ["Ga", 0.1667, 0.8333, 0.1071], ["Ga", 0.0, 0.0, 0.1071], ["Ga", 0.1667, 0.3333, 0.1071], ["Ga", 0.3333, 0.6667, 0.1071], ["Ga", 0.3333, 0.1667, 0.1071], ["Ga", 0.5, 0.5, 0.1071], ["Ga", 0.6667, 0.8333, 0.1071], ["Ga", 0.5, 0.0, 0.1071], ["Ga", 0.6667, 0.3333, 0.1071], ["Ga", 0.8333, 0.6667, 0.1071], ["Ga", 0.8333, 0.1667, 0.1071], ["N", 0.1667, 0.6667, 0.1203], ["N", 0.3333, 1.0, 0.1203], ["N", 0.1667, 0.1667, 0.1203], ["N", 0.3333, 0.5, 0.1203], ["N", 0.5, 0.8333, 0.1203], ["N", 0.5, 0.3333, 0.1203], ["N", 0.6667, 0.6667, 0.1203], ["N", 0.8333, 1.0, 0.1203], ["N", 0.6667, 0.1667, 0.1203], ["N", 0.8333, 0.5, 0.1203], ["N", 0.0, 0.8333, 0.1203], ["N", 1.0, 0.3333, 0.1203], ["Ga", 0.1667, 0.6667, 0.1606], ["Ga", 0.3333, 1.0, 0.1606], ["Ga", 0.1667, 0.1667, 0.1606], ["Ga", 0.3333, 0.5, 0.1606], ["Ga", 0.5, 0.8333, 0.1606], ["Ga", 0.5, 0.3333, 0.1606], ["Ga", 0.6667, 0.6667, 0.1606], ["Ga", 0.8333, 1.0, 0.1606], ["Ga", 0.6667, 0.1667, 0.1606], ["Ga", 0.8333, 0.5, 0.1606], ["Ga", 0.0, 0.8333, 0.1606], ["Ga", 1.0, 0.3333, 0.1606], ["N", 0.0, 0.5, 0.1738], ["N", 0.1667, 0.8333, 0.1738], ["N", 0.0, 0.0, 0.1738], ["N", 0.1667, 0.3333, 0.1738], ["N", 0.3333, 0.6667, 0.1738], ["N", 0.3333, 0.1667, 0.1738], ["N", 0.5, 0.5, 0.1738], ["N", 0.6667, 0.8333, 0.1738], ["N", 0.5, 0.0, 0.1738], ["N", 0.6667, 0.3333, 0.1738], ["N", 0.8333, 0.6667, 0.1738], ["N", 0.8333, 0.1667, 0.1738], ["Ga", 0.0, 0.5, 0.2142], ["Ga", 0.1667, 0.8333, 0.2142], ["Ga", 0.0, 0.0, 0.2142], ["Ga", 0.1667, 0.3333, 0.2142], ["Ga", 0.3333, 0.6667, 0.2142], ["Ga", 0.3333, 0.1667, 0.2142], ["Ga", 0.5, 0.5, 0.2142], ["Ga", 0.6667, 0.8333, 0.2142], ["Ga", 0.5, 0.0, 0.2142], ["Ga", 0.6667, 0.3333, 0.2142], ["Ga", 0.8333, 0.6667, 0.2142], ["Ga", 0.8333, 0.1667, 0.2142], ["N", 0.1667, 0.6667, 0.2274], ["N", 0.3333, 1.0, 0.2274], ["N", 0.1667, 0.1667, 0.2274], ["N", 0.3333, 0.5, 0.2274], ["N", 0.5, 0.8333, 0.2274], ["N", 0.5, 0.3333, 0.2274], ["N", 0.6667, 0.6667, 0.2274], ["N", 0.8333, 1.0, 0.2274], ["N", 0.6667, 0.1667, 0.2274], ["N", 0.8333, 0.5, 0.2274], ["N", 0.0, 0.8333, 0.2274], ["N", 1.0, 0.3333, 0.2274], ["H", 0.3333, 1.0, 0.2484], ["H", 0.1667, 0.1667, 0.2484], ["H", 0.3333, 0.5, 0.2484], ["H", 0.5, 0.8333, 0.2484], ["H", 0.6667, 0.6667, 0.2484], ["H", 0.6667, 0.1667, 0.2484], ["H", 0.8333, 0.5, 0.2484], ["H", 0.0, 0.8333, 0.2484], ["H", 1.0, 0.3333, 0.2484], ["N", 0.0741, 0.3443, 0.8011], ["Sm", 0.8428, 0.9193, 0.9382], ["Sm", 0.7596, 0.3088, 0.7602], ["O", 0.4594, 0.527, 0.8267], ["Sm", 0.1692, 0.6156, 0.9302], ["O", 0.1437, 0.9037, 0.8544], ["O", 0.6177, 0.819, 0.9182], ["Sm", 0.6583, 0.7428, 0.7018], ["O", 0.0015, 0.4548, 0.618], ["O", 0.1166, 0.7402, 0.7918], ["Sm", 0.5167, 0.2485, 0.9347], ["O", 0.5942, 0.2188, 0.7248], ["N", 0.1953, 0.1986, 0.7246], ["O", 0.503, 0.6694, 0.6659], ["Sm", 0.6935, 0.0911, 0.7019], ["O", 0.158, 0.5993, 0.862], ["O", 0.9642, 0.886, 0.7847], ["O", 0.3622, 0.1254, 0.6185], ["O", 0.1049, 0.3584, 0.6714], ["Sm", 0.6569, 0.4265, 0.7068], ["Sm", 0.6522, 0.476, 0.8086], ["O", 0.8936, 0.244, 0.729], ["N", 0.4064, 0.3875, 0.9599], ["N", 0.7319, 0.0062, 0.9665], ["Sm", 0.756, 0.8725, 0.7672], ["O", 0.2713, 0.1324, 0.9118], ["Sm", 0.0837, 0.3905, 0.8802], ["O", 0.6975, 0.3486, 0.9619], ["O", 0.8688, 0.5231, 0.7235], ["Sm", 0.2667, 0.4996, 0.6377], ["O", 0.834, 0.6259, 0.838], ["Sm", 0.3053, 0.4, 0.7009], ["N", 0.5748, 0.2968, 0.8424], ["N", 0.7309, 0.9134, 0.815], ["Sm", 0.8672, 0.5027, 0.6429], ["O", 0.0026, 0.5129, 0.9615], ["Sm", 0.8822, 0.6772, 0.8812], ["O", 0.8648, 0.2351, 0.8584], ["O", 0.6266, 0.3805, 0.6643], ["Sm", 0.0937, 0.0659, 0.8741], ["O", 0.4449, 0.5117, 0.6121], ["O", 0.9792, 0.1291, 0.9112], ["N", 0.2403, 0.4641, 0.9169], ["Sm", 0.9915, 0.7457, 0.6987], ["O", 0.9386, 0.4391, 0.905], ["Sm", 0.5325, 0.1177, 0.8134], ["O", 0.8059, 0.2842, 0.667], ["Sm", 0.9189, 0.2113, 0.6426], ["N", 0.5263, 0.5207, 0.7192], ["Sm", 0.5134, 0.9288, 0.938], ["Sm", 0.1895, 0.2465, 0.9359], ["Sm", 0.0028, 0.0428, 0.7031], ["O", 0.8436, 0.4966, 0.785], ["O", 0.0559, 0.0751, 0.8282], ["O", 0.0173, 0.0251, 0.6157], ["Sm", 0.8661, 0.8394, 0.8271], ["Sr", 0.2535, 0.8462, 0.6512], ["O", 0.695, 0.7989, 0.6165], ["Sm", 0.8363, 0.5522, 0.9405], ["O", 0.1227, 0.7783, 0.7338], ["O", 0.3092, 0.8404, 0.9138], ["Sm", 0.1072, 0.3014, 0.7555], ["O", 0.0208, 0.7408, 0.9191], ["O", 0.7803, 0.6649, 0.6741], ["N", 0.409, 0.0581, 0.9648], ["N", 0.6217, 0.143, 0.9114], ["N", 0.8069, 0.998, 0.6696], ["Sm", 0.4551, 0.5905, 0.9358], ["Sm", 0.2827, 0.8251, 0.8681], ["Sr", 0.6933, 0.9782, 0.876], ["Sm", 0.8859, 0.1564, 0.8185], ["O", 0.3199, 0.3324, 0.7762], ["O", 0.1441, 0.3008, 0.6167], ["N", 0.0882, 0.954, 0.6705], ["Sm", 0.4544, 0.5547, 0.7611], ["O", 0.6566, 0.9093, 0.7273], ["Sm", 0.1602, 0.9448, 0.8074], ["O", 0.5066, 0.9963, 0.6665], ["Sm", 0.9245, 0.6916, 0.7626], ["O", 0.8792, 0.8365, 0.7253], ["Sm", 0.3857, 0.1952, 0.7528], ["N", 0.6822, 0.0803, 0.6125], ["O", 0.3551, 0.3664, 0.6583], ["Sm", 0.2451, 0.3283, 0.8188], ["N", 0.6924, 0.4883, 0.9027], ["Sm", 0.7216, 0.3105, 0.8783], ["O", 0.8051, 0.7117, 0.9614], ["O", 0.0563, 0.6263, 0.6718], ["Sm", 0.5051, 0.7556, 0.8188], ["Sm", 0.2831, 0.8036, 0.7624], ["O", 0.3435, 0.7216, 0.6192], ["O", 0.5699, 0.2985, 0.7793], ["Sm", 0.5804, 0.1911, 0.6407], ["Sm", 0.8847, 0.8548, 0.6425], ["O", 0.2097, 0.2922, 0.8644], ["Sr", 0.8486, 0.25, 0.9386], ["N", 0.3416, 0.018, 0.7809], ["N", 0.4697, 0.9123, 0.8421], ["Sm", 0.195, 0.9421, 0.9373], ["O", 0.6832, 0.3744, 0.6136], ["N", 0.208, 0.4903, 0.7307], ["O", 0.8745, 0.6744, 0.6175], ["N", 0.6789, 0.6562, 0.777], ["Sm", 0.0253, 0.4502, 0.7041], ["Sm", 0.5751, 0.5299, 0.6455], ["Sr", 0.4717, 0.4153, 0.8706], ["O", 0.7303, 0.1658, 0.7927], ["O", 0.8733, 0.8713, 0.8746], ["O", 0.4367, 0.7369, 0.7768], ["Sm", 0.2105, 0.1581, 0.6408], ["Sm", 0.5851, 0.8749, 0.6419], ["N", 0.0638, 0.0245, 0.9594], ["Sr", 0.0187, 0.5332, 0.8186], ["N", 0.3649, 0.6998, 0.9588]]}, "structure_after_r2scan": {"lattice_angstrom": [[9.567, 5.524, 0.0], [-9.567, 5.524, 0.0], [0.0, 0.0, 48.502]], "sites_fractional": [["Ga", 0.0033, 0.4927, 0.5786], ["Ga", 0.1684, 0.834, 0.5714], ["Ga", 0.0032, 0.0095, 0.5781], ["Ga", 0.1621, 0.3284, 0.5776], ["Ga", 0.3404, 0.678, 0.5802], ["Ga", 0.3428, 0.1618, 0.579], ["Ga", 0.4881, 0.5036, 0.5765], ["Ga", 0.6772, 0.8272, 0.5785], ["Ga", 0.5291, 0.0101, 0.5797], ["Ga", 0.6711, 0.3488, 0.5775], ["Ga", 0.8435, 0.6689, 0.5789], ["Ga", 0.8123, 0.1562, 0.5781], ["N", 0.1678, 0.6659, 0.5654], ["N", 0.3452, 0.9961, 0.566], ["N", 0.1769, 0.1673, 0.5654], ["N", 0.32, 0.5032, 0.5637], ["N", 0.5111, 0.8356, 0.566], ["N", 0.4968, 0.3367, 0.5656], ["N", 0.6709, 0.6591, 0.5647], ["N", 0.8339, 0.9999, 0.5646], ["N", 0.6647, 0.1811, 0.5624], ["N", 0.8441, 0.5053, 0.5646], ["N", 0.0046, 0.8419, 0.5646], ["N", 0.9904, 0.3207, 0.5652], ["Ga", 0.1669, 0.6641, 0.5246], ["Ga", 0.3374, 0.0018, 0.5247], ["Ga", 0.1684, 0.167, 0.5252], ["Ga", 0.331, 0.5004, 0.5245], ["Ga", 0.5014, 0.8335, 0.5255], ["Ga", 0.4998, 0.3339, 0.5253], ["Ga", 0.6674, 0.6657, 0.525], ["Ga", 0.8331, 0.0002, 0.5249], ["Ga", 0.6668, 0.1688, 0.5237], ["Ga", 0.8346, 0.5004, 0.5249], ["Ga", 0.9983, 0.8343, 0.5243], ["Ga", 0.9981, 0.3309, 0.5252], ["N", 0.0, 0.5, 0.5117], ["N", 0.1667, 0.8333, 0.5117], ["N", 0.0, 0.0, 0.5117], ["N", 0.1667, 0.3333, 0.5117], ["N", 0.3333, 0.6667, 0.5117], ["N", 0.3333, 0.1667, 0.5117], ["N", 0.5, 0.5, 0.5117], ["N", 0.6667, 0.8333, 0.5117], ["N", 0.5, 0.0, 0.5117], ["N", 0.6667, 0.3333, 0.5117], ["N", 0.8333, 0.6667, 0.5117], ["N", 0.8333, 0.1667, 0.5117], ["Ga", 0.0, 0.5, 0.4714], ["Ga", 0.1667, 0.8333, 0.4714], ["Ga", 0.0, 0.0, 0.4714], ["Ga", 0.1667, 0.3333, 0.4714], ["Ga", 0.3333, 0.6667, 0.4714], ["Ga", 0.3333, 0.1667, 0.4714], ["Ga", 0.5, 0.5, 0.4714], ["Ga", 0.6667, 0.8333, 0.4714], ["Ga", 0.5, 0.0, 0.4714], ["Ga", 0.6667, 0.3333, 0.4714], ["Ga", 0.8333, 0.6667, 0.4714], ["Ga", 0.8333, 0.1667, 0.4714], ["N", 0.1667, 0.6667, 0.4582], ["N", 0.3333, 1.0, 0.4582], ["N", 0.1667, 0.1667, 0.4582], ["N", 0.3333, 0.5, 0.4582], ["N", 0.5, 0.8333, 0.4582], ["N", 0.5, 0.3333, 0.4582], ["N", 0.6667, 0.6667, 0.4582], ["N", 0.8333, 1.0, 0.4582], ["N", 0.6667, 0.1667, 0.4582], ["N", 0.8333, 0.5, 0.4582], ["N", 0.0, 0.8333, 0.4582], ["N", 1.0, 0.3333, 0.4582], ["Ga", 0.1667, 0.6667, 0.4178], ["Ga", 0.3333, 1.0, 0.4178], ["Ga", 0.1667, 0.1667, 0.4178], ["Ga", 0.3333, 0.5, 0.4178], ["Ga", 0.5, 0.8333, 0.4178], ["Ga", 0.5, 0.3333, 0.4178], ["Ga", 0.6667, 0.6667, 0.4178], ["Ga", 0.8333, 1.0, 0.4178], ["Ga", 0.6667, 0.1667, 0.4178], ["Ga", 0.8333, 0.5, 0.4178], ["Ga", 0.0, 0.8333, 0.4178], ["Ga", 1.0, 0.3333, 0.4178], ["N", 0.0, 0.5, 0.4046], ["N", 0.1667, 0.8333, 0.4046], ["N", 0.0, 0.0, 0.4046], ["N", 0.1667, 0.3333, 0.4046], ["N", 0.3333, 0.6667, 0.4046], ["N", 0.3333, 0.1667, 0.4046], ["N", 0.5, 0.5, 0.4046], ["N", 0.6667, 0.8333, 0.4046], ["N", 0.5, 0.0, 0.4046], ["N", 0.6667, 0.3333, 0.4046], ["N", 0.8333, 0.6667, 0.4046], ["N", 0.8333, 0.1667, 0.4046], ["Ga", 0.0, 0.5, 0.3643], ["Ga", 0.1667, 0.8333, 0.3643], ["Ga", 0.0, 0.0, 0.3643], ["Ga", 0.1667, 0.3333, 0.3643], ["Ga", 0.3333, 0.6667, 0.3643], ["Ga", 0.3333, 0.1667, 0.3643], ["Ga", 0.5, 0.5, 0.3643], ["Ga", 0.6667, 0.8333, 0.3643], ["Ga", 0.5, 0.0, 0.3643], ["Ga", 0.6667, 0.3333, 0.3643], ["Ga", 0.8333, 0.6667, 0.3643], ["Ga", 0.8333, 0.1667, 0.3643], ["N", 0.1667, 0.6667, 0.3511], ["N", 0.3333, 1.0, 0.3511], ["N", 0.1667, 0.1667, 0.3511], ["N", 0.3333, 0.5, 0.3511], ["N", 0.5, 0.8333, 0.3511], ["N", 0.5, 0.3333, 0.3511], ["N", 0.6667, 0.6667, 0.3511], ["N", 0.8333, 1.0, 0.3511], ["N", 0.6667, 0.1667, 0.3511], ["N", 0.8333, 0.5, 0.3511], ["N", 0.0, 0.8333, 0.3511], ["N", 1.0, 0.3333, 0.3511], ["H", 0.3333, 1.0, 0.3301], ["H", 0.1667, 0.1667, 0.3301], ["H", 0.3333, 0.5, 0.3301], ["H", 0.5, 0.8333, 0.3301], ["H", 0.6667, 0.6667, 0.3301], ["H", 0.6667, 0.1667, 0.3301], ["H", 0.8333, 0.5, 0.3301], ["H", 0.0, 0.8333, 0.3301], ["H", 1.0, 0.3333, 0.3301], ["Ga", 0.9966, 0.496, 0.9994], ["Ga", 0.1654, 0.8308, 0.0095], ["Ga", 0.0093, 0.0066, 0.9979], ["Ga", 0.1794, 0.3353, 0.0026], ["Ga", 0.3409, 0.6735, 0.9983], ["Ga", 0.342, 0.162, 0.9978], ["Ga", 0.4814, 0.4808, 0.9982], ["Ga", 0.6701, 0.8546, 0.998], ["Ga", 0.4859, 0.0093, 0.0009], ["Ga", 0.672, 0.3338, 0.0009], ["Ga", 0.8202, 0.6757, 0.9993], ["Ga", 0.8177, 0.1374, 0.9993], ["N", 0.1658, 0.6618, 0.0131], ["N", 0.3237, 0.9988, 0.0184], ["N", 0.1768, 0.168, 0.0134], ["N", 0.3327, 0.5064, 0.0147], ["N", 0.4999, 0.8452, 0.013], ["N", 0.5038, 0.3291, 0.0136], ["N", 0.6488, 0.6663, 0.0114], ["N", 0.8437, 0.994, 0.0157], ["N", 0.6669, 0.1654, 0.0137], ["N", 0.8346, 0.509, 0.0123], ["N", 0.9963, 0.8321, 0.0128], ["N", 0.9964, 0.3222, 0.01], ["Ga", 0.1674, 0.6637, 0.054], ["Ga", 0.3345, 0.002, 0.0565], ["Ga", 0.1682, 0.1656, 0.0533], ["Ga", 0.3342, 0.5014, 0.0541], ["Ga", 0.5008, 0.8354, 0.0528], ["Ga", 0.5, 0.3325, 0.0533], ["Ga", 0.6624, 0.6668, 0.0521], ["Ga", 0.8345, 0.9989, 0.0543], ["Ga", 0.6667, 0.1665, 0.0535], ["Ga", 0.833, 0.5018, 0.0529], ["Ga", 0.9967, 0.8336, 0.0539], ["Ga", 0.9987, 0.3304, 0.0525], ["N", 0.0, 0.5, 0.0667], ["N", 0.1667, 0.8333, 0.0667], ["N", 0.0, 0.0, 0.0667], ["N", 0.1667, 0.3333, 0.0667], ["N", 0.3333, 0.6667, 0.0667], ["N", 0.3333, 0.1667, 0.0667], ["N", 0.5, 0.5, 0.0667], ["N", 0.6667, 0.8333, 0.0667], ["N", 0.5, 0.0, 0.0667], ["N", 0.6667, 0.3333, 0.0667], ["N", 0.8333, 0.6667, 0.0667], ["N", 0.8333, 0.1667, 0.0667], ["Ga", 0.0, 0.5, 0.1071], ["Ga", 0.1667, 0.8333, 0.1071], ["Ga", 0.0, 0.0, 0.1071], ["Ga", 0.1667, 0.3333, 0.1071], ["Ga", 0.3333, 0.6667, 0.1071], ["Ga", 0.3333, 0.1667, 0.1071], ["Ga", 0.5, 0.5, 0.1071], ["Ga", 0.6667, 0.8333, 0.1071], ["Ga", 0.5, 0.0, 0.1071], ["Ga", 0.6667, 0.3333, 0.1071], ["Ga", 0.8333, 0.6667, 0.1071], ["Ga", 0.8333, 0.1667, 0.1071], ["N", 0.1667, 0.6667, 0.1203], ["N", 0.3333, 1.0, 0.1203], ["N", 0.1667, 0.1667, 0.1203], ["N", 0.3333, 0.5, 0.1203], ["N", 0.5, 0.8333, 0.1203], ["N", 0.5, 0.3333, 0.1203], ["N", 0.6667, 0.6667, 0.1203], ["N", 0.8333, 1.0, 0.1203], ["N", 0.6667, 0.1667, 0.1203], ["N", 0.8333, 0.5, 0.1203], ["N", 0.0, 0.8333, 0.1203], ["N", 1.0, 0.3333, 0.1203], ["Ga", 0.1667, 0.6667, 0.1606], ["Ga", 0.3333, 1.0, 0.1606], ["Ga", 0.1667, 0.1667, 0.1606], ["Ga", 0.3333, 0.5, 0.1606], ["Ga", 0.5, 0.8333, 0.1606], ["Ga", 0.5, 0.3333, 0.1606], ["Ga", 0.6667, 0.6667, 0.1606], ["Ga", 0.8333, 1.0, 0.1606], ["Ga", 0.6667, 0.1667, 0.1606], ["Ga", 0.8333, 0.5, 0.1606], ["Ga", 0.0, 0.8333, 0.1606], ["Ga", 1.0, 0.3333, 0.1606], ["N", 0.0, 0.5, 0.1738], ["N", 0.1667, 0.8333, 0.1738], ["N", 0.0, 0.0, 0.1738], ["N", 0.1667, 0.3333, 0.1738], ["N", 0.3333, 0.6667, 0.1738], ["N", 0.3333, 0.1667, 0.1738], ["N", 0.5, 0.5, 0.1738], ["N", 0.6667, 0.8333, 0.1738], ["N", 0.5, 0.0, 0.1738], ["N", 0.6667, 0.3333, 0.1738], ["N", 0.8333, 0.6667, 0.1738], ["N", 0.8333, 0.1667, 0.1738], ["Ga", 0.0, 0.5, 0.2142], ["Ga", 0.1667, 0.8333, 0.2142], ["Ga", 0.0, 0.0, 0.2142], ["Ga", 0.1667, 0.3333, 0.2142], ["Ga", 0.3333, 0.6667, 0.2142], ["Ga", 0.3333, 0.1667, 0.2142], ["Ga", 0.5, 0.5, 0.2142], ["Ga", 0.6667, 0.8333, 0.2142], ["Ga", 0.5, 0.0, 0.2142], ["Ga", 0.6667, 0.3333, 0.2142], ["Ga", 0.8333, 0.6667, 0.2142], ["Ga", 0.8333, 0.1667, 0.2142], ["N", 0.1667, 0.6667, 0.2274], ["N", 0.3333, 1.0, 0.2274], ["N", 0.1667, 0.1667, 0.2274], ["N", 0.3333, 0.5, 0.2274], ["N", 0.5, 0.8333, 0.2274], ["N", 0.5, 0.3333, 0.2274], ["N", 0.6667, 0.6667, 0.2274], ["N", 0.8333, 1.0, 0.2274], ["N", 0.6667, 0.1667, 0.2274], ["N", 0.8333, 0.5, 0.2274], ["N", 0.0, 0.8333, 0.2274], ["N", 1.0, 0.3333, 0.2274], ["H", 0.3333, 1.0, 0.2484], ["H", 0.1667, 0.1667, 0.2484], ["H", 0.3333, 0.5, 0.2484], ["H", 0.5, 0.8333, 0.2484], ["H", 0.6667, 0.6667, 0.2484], ["H", 0.6667, 0.1667, 0.2484], ["H", 0.8333, 0.5, 0.2484], ["H", 0.0, 0.8333, 0.2484], ["H", 1.0, 0.3333, 0.2484], ["N", 0.092, 0.368, 0.8042], ["Sm", 0.8372, 0.9032, 0.9345], ["Sm", 0.7796, 0.3102, 0.7605], ["O", 0.4629, 0.5207, 0.8322], ["Sm", 0.1688, 0.6227, 0.9328], ["O", 0.1145, 0.8855, 0.8532], ["O", 0.6089, 0.8139, 0.9174], ["Sm", 0.6736, 0.7477, 0.7025], ["O", 0.0241, 0.4716, 0.6158], ["O", 0.0962, 0.7473, 0.7911], ["Sm", 0.505, 0.242, 0.9337], ["O", 0.609, 0.218, 0.7254], ["N", 0.2147, 0.2051, 0.726], ["O", 0.5131, 0.6672, 0.6671], ["Sm", 0.6856, 0.0813, 0.702], ["O", 0.1324, 0.6322, 0.8668], ["O", 0.9524, 0.9122, 0.7847], ["O", 0.3588, 0.1233, 0.6169], ["O", 0.0847, 0.3068, 0.6728], ["Sm", 0.6765, 0.4272, 0.7044], ["Sm", 0.6366, 0.4551, 0.8114], ["O", 0.908, 0.2277, 0.7285], ["N", 0.371, 0.3777, 0.9655], ["N", 0.7324, 0.0075, 0.967], ["Sm", 0.7289, 0.9059, 0.7726], ["O", 0.2608, 0.1287, 0.9119], ["Sm", 0.0774, 0.4062, 0.8795], ["O", 0.6868, 0.3346, 0.9632], ["O", 0.8933, 0.5249, 0.7242], ["Sm", 0.2447, 0.5043, 0.6383], ["O", 0.8152, 0.5799, 0.8436], ["Sm", 0.3329, 0.4078, 0.7022], ["N", 0.5285, 0.2616, 0.8431], ["N", 0.7292, 0.9153, 0.827], ["Sm", 0.8882, 0.5146, 0.6423], ["O", 0.99, 0.4909, 0.9618], ["Sm", 0.9518, 0.6823, 0.8801], ["O", 0.8565, 0.2448, 0.8577], ["O", 0.5541, 0.3369, 0.6672], ["Sm", 0.0841, 0.0645, 0.876], ["O", 0.4383, 0.5313, 0.6107], ["O", 0.964, 0.1339, 0.9096], ["N", 0.2377, 0.4716, 0.9163], ["Sm", 0.0204, 0.753, 0.6992], ["O", 0.9197, 0.458, 0.9038], ["Sm", 0.5333, 0.0966, 0.8126], ["O", 0.7995, 0.2913, 0.6659], ["Sm", 0.9072, 0.1879, 0.6411], ["N", 0.5554, 0.5244, 0.7231], ["Sm", 0.5144, 0.9303, 0.9402], ["Sm", 0.1749, 0.2477, 0.936], ["Sm", 0.0145, 0.0596, 0.7032], ["O", 0.8411, 0.4973, 0.7863], ["O", 0.062, 0.0864, 0.8297], ["O", 0.0055, 0.0324, 0.6157], ["Sm", 0.8512, 0.8131, 0.8287], ["Sr", 0.2583, 0.8581, 0.6489], ["O", 0.6998, 0.7949, 0.6148], ["Sm", 0.8172, 0.5397, 0.94], ["O", 0.1639, 0.8113, 0.7319], ["O", 0.3068, 0.8494, 0.917], ["Sm", 0.1207, 0.3002, 0.7574], ["O", 0.0192, 0.742, 0.9251], ["O", 0.7894, 0.6348, 0.6719], ["N", 0.4016, 0.0493, 0.9679], ["N", 0.6176, 0.1378, 0.9104], ["N", 0.7957, 0.9834, 0.6696], ["Sm", 0.4557, 0.5856, 0.9362], ["Sm", 0.2956, 0.8665, 0.8713], ["Sr", 0.6937, 0.9822, 0.877], ["Sm", 0.9003, 0.1603, 0.8206], ["O", 0.3477, 0.3372, 0.7784], ["O", 0.1396, 0.3041, 0.6151], ["N", 0.0958, 0.9591, 0.6694], ["Sm", 0.4753, 0.5639, 0.7639], ["O", 0.6481, 0.9001, 0.7285], ["Sm", 0.1564, 0.9608, 0.8062], ["O", 0.501, 0.9899, 0.6666], ["Sm", 0.8993, 0.6994, 0.7635], ["O", 0.8925, 0.8339, 0.7227], ["Sm", 0.4015, 0.1895, 0.7514], ["N", 0.6864, 0.0809, 0.6114], ["O", 0.3439, 0.3837, 0.6563], ["Sm", 0.2554, 0.3264, 0.8215], ["N", 0.6353, 0.4457, 0.9091], ["Sm", 0.7029, 0.3137, 0.8771], ["O", 0.7896, 0.706, 0.9622], ["O", 0.0899, 0.6238, 0.6697], ["Sm", 0.5026, 0.7431, 0.8241], ["Sm", 0.2827, 0.7946, 0.7647], ["O", 0.3429, 0.7327, 0.6176], ["O", 0.5859, 0.2805, 0.7807], ["Sm", 0.5771, 0.1888, 0.6409], ["Sm", 0.8874, 0.8486, 0.643], ["O", 0.1999, 0.2992, 0.8671], ["Sr", 0.8407, 0.2452, 0.9376], ["N", 0.3476, 0.0113, 0.7816], ["N", 0.462, 0.9044, 0.8435], ["Sm", 0.1896, 0.9452, 0.9416], ["O", 0.6795, 0.3917, 0.6147], ["N", 0.221, 0.4904, 0.7317], ["O", 0.9075, 0.6894, 0.6148], ["N", 0.6895, 0.6728, 0.7862], ["Sm", 0.0333, 0.4386, 0.7038], ["Sm", 0.5695, 0.5186, 0.643], ["Sr", 0.4506, 0.4041, 0.8746], ["O", 0.7442, 0.1242, 0.7864], ["O", 0.88, 0.8571, 0.8821], ["O", 0.4778, 0.7693, 0.7792], ["Sm", 0.211, 0.1671, 0.641], ["Sm", 0.5752, 0.8601, 0.6411], ["N", 0.0503, 0.0312, 0.9601], ["Sr", 0.0186, 0.546, 0.8189], ["N", 0.3655, 0.6954, 0.9605]]}, "definitions": "The barrier for holes is the channel's valence edge less the insulator's, and that for electrons is the insulator's conduction edge less the channel's. By our own rule, the glass's valence edge passes over one filled level for every 20 anions, which in oxides usually puts it 0.2 to 0.7 eV under the highest, and with nitrogen can put it further. Its conduction edge passes over up to as many empty levels that are spread over fewer than ten atoms.", "notes_on_the_results": {"caveats": ["Half or more of this design's stacks partly crystallised, so its mean barriers aren't those of a wholly amorphous insulator."]}, "run_times": ["r²SCAN and HSE06 on the channel's crystal in our DFT code (4 atoms): 11 s on 16 vCPUs (Intel Xeon).", "melt, quench and vibrations of the glass with PET-MAD, 6 runs (95 atoms): 736 to 1,253 s each on 4 vCPUs (AMD EPYC, Intel Xeon).", "r²SCAN relaxation of the glass in our DFT code, 6 runs (95 atoms): 220 to 1,102 s each on 16 vCPUs (Intel Xeon).", "levels of the glass in our DFT code, once with HSE06 and twice with dielectric-dependent PBE0, 6 runs (95 atoms): 333 to 635 s each on 16 vCPUs (Intel Xeon).", "melt and quench of the insulator on the channel with PET-MAD, 10 runs (282 atoms): 790 to 1,438 s each on 16 vCPUs (AMD EPYC, Intel Xeon).", "r²SCAN relaxation of the stack in our DFT code, 10 runs (372 atoms): 877 to 1,433 s each on 16 vCPUs (Intel Xeon)."]}